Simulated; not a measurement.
{"formula": "Y6AuTe2", "space_group": "Pnma", "property": "relaxed structure and formation energy", "method": {"name": "r²SCAN+rVV10", "program": "dft", "known_error": "On compounds with a large volume per atom in our tests, it missed measured formation enthalpies by 0.06 eV per atom and volumes by 1.7% on average. Its competing phases and elements may have used one too. Put on one zero, their energies agreed within 0.13 meV per atom in nine of ten, but about one magnetic run in fifty ended in another state."}, "notes": ["The values with spin–orbit coupling rest on a further run, with no atom moved and the spins started along c. All the others leave it out.", "The hull is built from a list of measured and predicted phases of these elements, in the same method. Most of those were relaxed by a learned potential and then loosely by DFT, which in a few left the potential's cell as it was.", "In our tests the cohesive energies of 22 transition metals missed by 0.4 eV per atom on average, and a compound carries its elements' errors in proportion.", "The states at the Fermi level are averaged over about 0.1 eV.", "A label such as Y1 counts that element's sites, in the structure's order.", "The formation energy is relative to hcp Y (ferromagnetic in r²SCAN+rVV10, unlike the real metal; the moments lower that metal by about 40 meV per Y atom), fcc Au and trigonal Te."], "caution": "Some of these results are doubtful; see the notes after them.", "structure": {"cell": {"a": 21.76, "b": 4.069, "c": 11.573}, "sites": [["Y", "4c", 0.0055, 0.25, 0.113], ["Y", "4c", 0.11, 0.25, 0.8083], ["Y", "4c", 0.1595, 0.25, 0.5279], ["Y", "4c", 0.2647, 0.25, 0.2447], ["Y", "4c", 0.358, 0.25, 0.5645], ["Y", "4c", 0.4737, 0.25, 0.8787], ["Au", "4c", 0.4247, 0.25, 0.1285], ["Te", "4c", 0.124, 0.25, 0.268], ["Te", "4c", 0.236, 0.25, 0.9589]], "relaxed_in": "r²SCAN+rVV10", "before_relaxation": {"source": "a calculated one from the Materials Cloud three-dimensional crystals database, as copied in the data set Massive Atomic Diversity", "space_group": "Pnma", "cell": {"a": 21.651, "b": 4.004, "c": 11.401}, "sites": [["Y", "4c", 0.0135, 0.25, 0.1126], ["Y", "4c", 0.1093, 0.25, 0.8298], ["Y", "4c", 0.1561, 0.25, 0.5406], ["Y", "4c", 0.2655, 0.25, 0.2548], ["Y", "4c", 0.353, 0.25, 0.579], ["Y", "4c", 0.4731, 0.25, 0.8796], ["Au", "4c", 0.4257, 0.25, 0.1471], ["Te", "4c", 0.1258, 0.25, 0.2801], ["Te", "4c", 0.2388, 0.25, 0.9691]]}}, "values": {"formation_energy_eV_per_atom": -0.955, "energy_above_hull_meV_per_atom": 0, "cohesive_energy_eV_per_atom": 4.83, "band_gap_eV": 0.0, "states_at_fermi_level_per_eV_per_atom": 0.63, "unenhanced_sommerfeld_coefficient_mJ_per_K2_per_mol_of_atoms": 1.48, "density_g_per_cm3": 6.39, "volume_Å3_per_atom": 28.47, "magnetic_order": "ferromagnetic", "kind_of_order_is_decided_in_this_method": true, "net_moment_μB_per_formula_unit": 0.66, "formation_energy_with_spin_orbit_eV_per_atom": -0.963, "band_gap_with_spin_orbit_eV": 0.0, "states_at_fermi_level_with_spin_orbit_per_eV_per_atom": 0.64, "dimensions_of_bonding": 3, "is_polar": false, "nearest_neighbours_Å": {"Y–Au": 2.98, "Y–Te": 3.07}, "neighbours": {"Y1": "1 Te at 3.14 Å, 9 Y at 3.32 to 3.81 Å and 1 Au at 3.47 Å", "Y2": "2 Au at 3.01 Å, 1 Te at 3.25 Å and 8 Y at 3.36 to 3.67 Å", "Y3": "2 Au at 2.98 Å, 3 Te (1 at 3.11 and 2 at 3.15 Å) and 3 Y (1 at 3.42 and 2 at 3.63 Å)", "Y4": "4 Te (1 at 3.07, 2 at 3.21 and 1 at 3.37 Å), 9 Y at 3.48 to 4.07 Å and 1 Au at 3.73 Å", "Y5": "4 Te (2 at 3.13 and 2 at 3.14 Å) and 7 Y at 3.64 to 3.95 Å", "Y6": "3 Au (2 at 3.01 and 1 at 3.08 Å), 2 Te at 3.21 Å and 5 Y (2 at 3.65, 1 at 3.67 and 2 at 3.71 Å)", "Au": "9 Y (7 at 2.98 to 3.08 and 2 at 3.47 to 3.73 Å)", "Te1": "7 Y at 3.07 to 3.21 Å", "Te2": "8 Y at 3.13 to 3.37 Å"}, "lowest_mixture_of_other_formulas": [{"formula": "Y7Au2Te2", "space_group": "Imm2", "share_of_atoms": 0.611, "formation_energy_eV_per_atom": -0.969, "structure_is_from": "the Materials Project"}, {"formula": "Y8Te3", "space_group": "C2/m", "share_of_atoms": 0.349, "formation_energy_eV_per_atom": -0.882, "structure_is_from": "the Materials Project"}, {"formula": "Y3Te2", "space_group": "Pnma", "share_of_atoms": 0.04, "formation_energy_eV_per_atom": -1.281, "structure_is_from": "Alexandria"}], "energy_above_that_mixture_meV_per_atom": -4}, "notes_on_the_results": {"notes": ["DFT reaches this structure both by itself and after a learned potential has taken the relaxation's first steps. No distortion of lower symmetry was looked for, except any that an order of spins or orbitals brings, so the crystal may be unstable against one.", "Through its 1 to 4 Te, each Y shares a face with 0 to 1 Y, edges with 0 to 7 Y, and corners with 6 to 18 Y (Y–Te–Y 65 to 143°). That count leaves out Au.", "Learned potentials relaxed some other structures of this formula and put them higher, and DFT didn't calculate them, so one may still be lower. The nearest is in space group P-62m, and is estimated to lie about 45 meV per atom higher.", "The relaxed crystal is itself among the listed phases, one built by analogy with a form of Y₆AgTe₂.", "DFT often gives a metal weak moments that the real one lacks, so this one's may not be real."]}, "run_times": {"relaxation_and_ground_state": ["The learned potential PET-MAD, first guess at the structure, which DFT may not use (36 atoms): 17 s on 4 vCPUs (AMD EPYC).", "r²SCAN+rVV10 single point, 15 runs: from 28 s (36 atoms, 42 k-points, light settings) to 7.5 min (72 atoms, 24 k-points, spin-polarised, light settings) on 16 vCPUs (AMD EPYC), summing to 36 min.", "r²SCAN+rVV10 relaxation, 5 runs (36 atoms): from 84 s (40 k-points, 5 steps) to 10 min (40 k-points, spin-polarised, 9 steps) on 16 vCPUs (AMD EPYC), summing to 21 min.", "r²SCAN+rVV10 single point with band energies (36 atoms, 96 k-points, bands at 66 k-points, spin-polarised): 7.0 min on 16 vCPUs (AMD EPYC).", "r²SCAN+rVV10 single point with density of states (36 atoms, 24 k-points, 192-point k-mesh for the density of states, spin-polarised): 3.2 min on 16 vCPUs (AMD EPYC).", "r²SCAN+rVV10+SOC single point with density of states, 2 runs (36 atoms, 24 k-points, 192-point k-mesh for the density of states): 56 to 71 min each on 16 vCPUs (AMD EPYC).", "Together these used 52 vCPU-hours."]}}